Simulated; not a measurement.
{"formula": "NpP2BrO8", "space_group": "P-1", "property": "a calculation that gave no result", "of": {"calculation": "an absorption spectrum", "settings": {"gap": "HSE06", "wavelength": 589, "thickness": 500}}, "method": {"name": "an absorption spectrum, for the crystal as relaxed in r²SCAN", "program": "dft"}, "notes": ["The remaining notes are on the crystal's structure and ground state.", "A partly filled 5f shell has several states in r²SCAN, and a calculation can end in one that is up to 0.1 eV per atom above the lowest, with another gap and another ranking of the magnetic orders. An order of the 5f electrons can distort a crystal far more here than it really does: in our tests it strained a cubic one by 3.5%.", "The ground state's moments on neptunium are the spins alone, without the orbital moments that spin–orbit coupling brings. The real moments on neptunium, and their order, may be quite different, or they may vanish.", "With moments on an open 5f shell, the gap in r²SCAN was typically one to two thirds of HSE06's in our tests, both without spin–orbit coupling, which may narrow them.", "r²SCAN can choose the wrong magnetic order, or give one to a crystal that really has none."], "caution": "The crystal's structure or ground state is in some doubt; see the notes after the results.", "structure": {"cell": {"a": 5.457, "b": 5.48, "c": 7.652, "alpha": 82.47, "beta": 89.19, "gamma": 61.42}, "sites": [["Np", "1a", 0, 0, 0], ["P", "2i", 0.3233, 0.3988, 0.7767], ["Br", "1f", 0.5, 0, 0.5], ["O", "2i", 0.1567, 0.7041, 0.8118], ["O", "2i", 0.2144, 0.2206, 0.8914], ["O", "2i", 0.2984, 0.3904, 0.5809], ["O", "2i", 0.3658, 0.7176, 0.1587]], "relaxed_in": "r²SCAN", "starting_structure": "a calculated one from the Alexandria database"}, "ground_state": {"method": "r²SCAN", "program": "dft", "energy_above_hull_meV_per_atom": 67, "magnetic_order": "ferromagnetic", "kind_of_order_is_decided_in_this_method": false}, "notes_on_the_results": {"notes": ["The electrons settled in another state when the spectrum was calculated.", "The remaining notes are on the crystal's structure and ground state.", "The crystal's relaxation began in space group C2/m with 12 atoms in the primitive cell, and didn't keep that symmetry.", "The magnetic order is undecided, since an order that lay near or below parallel spins in rougher runs has no final run on this structure."]}, "run_times": {"this_calculation": ["r²SCAN single point with independent-particle optics, 2 runs (12 atoms, 224 k-points, spin-polarised): 98 s (1 k-point for the optics, 29 empty bands) and 3.3 min (53 empty bands, k·p interpolation between the k-points) on 16 vCPUs."]}}